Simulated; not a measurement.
{"formula": "Mo3Pt", "space_group": "Pm-3n", "property": "relaxed structure and formation energy", "method": {"name": "r²SCAN", "program": "dft", "known_error": "On alloys and other crystals with few anions or none in our tests, it missed measured formation enthalpies by 0.05 eV per atom and volumes by 1.5% on average."}, "notes": ["A learned potential took the relaxation's first steps, and DFT finished it. No distortion of lower symmetry was looked for, except any that an order of spins or orbitals brings, so the crystal may be unstable against one.", "The values with spin–orbit coupling rest on a further run, with no atom moved. All the others leave it out.", "The hull is built from a list of measured and predicted phases of these elements, in the same method. Most of those were relaxed by a learned potential and then loosely by DFT, which in a few left the potential's cell as it was.", "In our tests the cohesive energies of 22 transition metals missed by 0.4 eV per atom on average, and a compound carries its elements' errors in proportion.", "The states at the Fermi level are averaged over about 0.1 eV.", "The formation energy is relative to bcc Mo and fcc Pt."], "caution": "Some of these results are doubtful; see the notes after them.", "values": {"formation_energy_eV_per_atom": -0.104, "energy_above_hull_meV_per_atom": 70, "cohesive_energy_eV_per_atom": 5.75, "band_gap_eV": 0.0, "states_at_fermi_level_per_eV_per_atom": 0.94, "unenhanced_sommerfeld_coefficient_mJ_per_K2_per_mol_of_atoms": 2.21, "density_g_per_cm3": 12.95, "volume_Å3_per_atom": 15.48, "magnetic_order": "none", "formation_energy_with_spin_orbit_eV_per_atom": -0.108, "band_gap_with_spin_orbit_eV": 0.0, "states_at_fermi_level_with_spin_orbit_per_eV_per_atom": 0.96, "dimensions_of_bonding": 3, "is_polar": false, "nearest_neighbours_Å": {"Mo–Mo": 2.49, "Mo–Pt": 2.79}, "neighbours": {"Mo": "10 Mo (2 at 2.49 and 8 at 3.05 Å) and 4 Pt at 2.79 Å", "Pt": "12 Mo at 2.79 Å [icosahedron]"}, "lowest_mixture_of_other_formulas": [{"formula": "MoPt", "space_group": "Pmma", "share_of_atoms": 0.5, "formation_energy_eV_per_atom": -0.348, "structure_is_from": "the Materials Project"}, {"formula": "Mo", "share_of_atoms": 0.5}], "energy_above_that_mixture_meV_per_atom": 70}, "measured": ["Measured: band gap 0 eV (A15, a metal, no gap).", "Measured: volume 15.50 Å³/atom (diffraction)."], "structure": {"cell": {"a": 4.985}, "sites": [["Mo", "6c", 0.25, 0, 0.5], ["Pt", "2a", 0, 0, 0]], "relaxed_in": "r²SCAN", "before_relaxation": {"source": "a calculated one from the Materials Project", "space_group": "Pm-3n", "cell": {"a": 4.991}, "sites": [["Mo", "6c", 0.25, 0, 0.5], ["Pt", "2a", 0, 0, 0]]}}, "notes_on_the_results": {"notes": ["Learned potentials relaxed some other structures of this formula and put them higher, and DFT didn't calculate them, so one may still be lower. The nearest is in space group Pm-3m, and is estimated to lie about 40 meV per atom higher.", "The relaxed crystal is itself among the listed phases, one from the Materials Project, and the Materials Project or the COD lists a sample in its space group.", "No lower state came from starting with parallel or opposed spins."]}, "run_times": {"relaxation_and_ground_state": ["r²SCAN single point, 12 runs (8 atoms): from 5 s (256 k-points, light settings) to 3.8 min (256 k-points, spin-polarised, light settings) on 4 vCPUs, summing to 10 min.", "r²SCAN single point, 4 runs (16 atoms, 128 k-points, spin-polarised, light settings): 12 to 39 s each on 16 vCPUs, summing to 84 s.", "r²SCAN relaxation (8 atoms, 500 k-points, 4 steps): 35 s on 4 vCPUs (Intel Xeon).", "r²SCAN single point with band energies (8 atoms, 500 k-points, bands at 100 k-points): 14 s on 4 vCPUs (AMD EPYC).", "r²SCAN single point with density of states (8 atoms, 128 k-points, 1,024-point k-mesh for the density of states): 16 s on 4 vCPUs (Intel Xeon).", "r²SCAN+SOC single point with density of states (8 atoms, 128 k-points, 1,024-point k-mesh for the density of states): 20 s on 16 vCPUs (AMD EPYC).", "Together these used 73 vCPU-minutes."]}}